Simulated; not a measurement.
{"formula": "NdPO4", "space_group": "P6_222", "property": "lattice thermal conductivity", "of": {"temperature_K": 300}, "method": {"name": "the phonons' Boltzmann equation with three-phonon, four-phonon and isotope scattering, and wave-like tunnelling between branches, on forces from r²SCAN", "program": "Our DFT code, phono3py 4.13 and FourPhonon 1.3, with our own scripts for the force constants", "known_error": "In our test of r²SCAN near 300 K on 44 crystals that are bonded in three dimensions, it lay typically 13% above single crystals' measured values and 50% above polycrystals', and one in ten was off by a factor of 2."}, "notes": ["The crystal is taken as perfectly ordered, and any mixing of its elements on one kind of site, as in a solid solution, would usually lower the conductivity, and greatly if their masses differ widely.", "The conductivity is a mean over directions, for the perfect lattice as it is at 0 K, whether or not that survives to this temperature.", "The force constants were fitted to the forces in 78 randomly displaced supercells, with Born charges found by perturbation theory in our DFT code with r²SCAN.", "The strongest bonds set the cubic forces' share, which says little of a loosely held atom.", "The carriers' medians are weighted by the heat that each mode carries, and that of the free path needn't be the product of the other two. These medians follow whichever modes still carry the heat, so more scattering can raise them.", "Branches are counted from the lowest at each wavevector.", "The phonons' mesh has 441 wavevectors, and a listed mode's share of the heat is that of all its equivalent wavevectors together. The modes nearest Γ also stand for the longer waves that the mesh misses, so their shares, and those of the lowest frequencies, depend on the mesh.", "Tunnelling between branches is in the conductivity, and is left out of the shares of the heat and of the medians.", "The 4f levels of Nd, which scatter phonons and hold heat in a real crystal, are left out.", "Wavevectors q are in the reciprocal axes of the conventional cell.", "Our tests of these vibrations against measurement had no crystal with a partly filled 4f shell in the core.", "The remaining notes are on the crystal's structure and ground state.", "A real form can lie above another if it is made at high pressure or temperature. DFT can also misrank two forms, as r²SCAN puts rutile above anatase, and hcp Co above bcc.", "Nd is calculated as trivalent, with its 4f electrons held in the core, so their moment and levels are left out. Its PAW file is pslibrary's, regenerated with an added f projector that was set by agreement with VASP.", "The gap in r²SCAN is usually too narrow, but the 4f levels that are left out, above all Pr's and Tb's, can really lie inside a wide gap, and make the real one narrower still."], "caution": "Some of these results are doubtful; see the notes after them.", "values": {"conductivity_W_per_m_K": 4.6, "conductivity_by_axis_W_per_m_K": {"a": 3.8, "b": 3.8, "c": 6.2}, "isotopically_pure_conductivity_W_per_m_K": 4.7, "conductivity_in_100_nm_grains_W_per_m_K": 3.3, "conductivity_by_axis_within_one_100_nm_grain_W_per_m_K": {"a": 2.7, "b": 2.7, "c": 4.6}, "frequency_below_which_heat_is_carried_in_100_nm_grains_cm-1": {"50%": 67, "90%": 208}, "percent_of_heat_by_the_lowest_three_branches_in_100_nm_grains": 59, "lattice_thermal_diffusivity_mm2_per_s": 2.6, "isochoric_heat_capacity_MJ_per_m3_K": 1.8, "heat_carriers": {"median_free_path_nm": 31, "median_speed_km_per_s": 3.0, "median_lifetime_ps": 8.6, "percent_of_heat_capacity_that_carries_half_the_heat": 1.5}, "frequency_below_which_heat_is_carried_cm-1": {"50%": 58, "90%": 162}, "percent_of_heat_by_frequency_cm-1": {"0 to 50": 38, "50 to 100": 43, "100 to 150": 8, "150 to 200": 4, "200 to 250": 1, "250 to 300": 1, "300 to 350": 0, "350 to 400": 1, "over 400": 5}, "percent_of_heat_by_branch": {"1": 22, "2": 31, "3": 11, "4": 17, "5": 2, "6": 1, "7 to 54": 17}, "modes_that_carry_the_most_heat": [{"branch": 2, "at": "q = (1/7, 0, 0)", "equivalent_wavevectors": 6, "frequency_cm-1": 24, "speed_km_per_s": 3.0, "lifetime_ps": 91, "percent_of_heat": 7.3}, {"branch": 4, "at": "q = (1/7, 0, 1/9)", "equivalent_wavevectors": 12, "frequency_cm-1": 60, "speed_km_per_s": 5.8, "lifetime_ps": 9.0, "percent_of_heat": 4.6}, {"branch": 2, "at": "q = (0, 0, 1/9)", "equivalent_wavevectors": 2, "frequency_cm-1": 19, "speed_km_per_s": 3.1, "lifetime_ps": 170, "percent_of_heat": 3.6}, {"branch": 4, "at": "q = (1/7, 0, 0)", "equivalent_wavevectors": 6, "frequency_cm-1": 48, "speed_km_per_s": 5.8, "lifetime_ps": 12, "percent_of_heat": 3.6}, {"branch": 2, "at": "q = (1/7, 0, 1/9)", "equivalent_wavevectors": 12, "frequency_cm-1": 39, "speed_km_per_s": 3.9, "lifetime_ps": 16, "percent_of_heat": 3.6}, {"branch": 1, "at": "q = (2/7, 1/7, 1/9)", "equivalent_wavevectors": 24, "frequency_cm-1": 48, "speed_km_per_s": 4.1, "lifetime_ps": 8.7, "percent_of_heat": 3.0}, {"branch": 4, "at": "q = (1/7, 0, 2/9)", "equivalent_wavevectors": 12, "frequency_cm-1": 91, "speed_km_per_s": 5.7, "lifetime_ps": 5.5, "percent_of_heat": 2.1}, {"branch": 1, "at": "q = (2/7, 1/7, 2/9)", "equivalent_wavevectors": 24, "frequency_cm-1": 56, "speed_km_per_s": 3.3, "lifetime_ps": 9.1, "percent_of_heat": 2.0}], "heat_capacity_weighted_anharmonic_linewidth_percent_of_frequency": 1.6, "cubic_forces_at_classical_thermal_displacements_percent_of_harmonic": 13, "four_phonon_percent_of_heat_carrying_phonons_scattering": 10, "tunnelling_percent_of_conductivity": 5}, "measured": ["Measured on NdPO4 (P21/c): thermal conductivity 3.05 W/(m K) (polycrystal, 298 K, from thermal diffusivity).", "Measured on NdPO4 (P21/c): thermal conductivity 4.4 W/(m K) (polycrystal, 323 K)."], "structure": {"cell": {"a": 7.13, "c": 6.357}, "sites": [["Nd", "3c", 0.5, 0, 0], ["P", "3d", 0.5, 0, 0.5], ["O", "12k", 0.137, 0.4464, 0.3152]], "relaxed_in": "r²SCAN", "starting_structure": "a calculated one from the Materials Project"}, "ground_state": {"method": "r²SCAN", "program": "our DFT code", "energy_above_hull_meV_per_atom": 35, "magnetic_order_without_4f_moments": "none"}, "notes_on_the_results": {"notes": ["The conductivity would be 16% higher without four-phonon scattering, and 1% lower in the relaxation-time approximation.", "Our own correction for the longest sound waves, which phono3py's mesh samples poorly, gives 11% of the conductivity.", "The grains' walls are taken to scatter every phonon. The conductivity in grains includes 0.22 W/(m K) of tunnelling, which was calculated again with the walls' scattering added to the modes' widths. The values by axis within one grain include tunnelling.", "Tunnelling isn't calculated again for the mean values without four-phonon scattering and with one isotope of each element, but is held at 0.22 W/(m K).", "By the fitted force constants, the lowest optical mode at Γ is 28 cm⁻¹, moving the atoms mostly perpendicular to c, with 40% of its kinetic energy on Nd, 39% on O and 21% on P; and the lowest mode of the waves that double the cell, at M, is 21 cm⁻¹, moving the atoms mostly perpendicular to c, with 55% of its kinetic energy on Nd, 30% on O and 15% on P. Under 40 cm⁻¹ the fit can be off by tens of cm⁻¹, and can hide a weak instability. A mode can be low because its atoms are heavy, so these shares needn't show which atom is held most loosely.", "A separate calculation of its harmonic spectrum, by frozen waves, found no imaginary mode at its own wavevectors.", "The remaining notes are on the crystal's structure and ground state.", "The crystal lies 35 meV per atom above another structure of this formula, a measured one (COD 9001650) in space group P2_1/c."]}, "run_times": {"this_property": ["Drawing of randomly displaced supercells: 2 s on 4 vCPUs (Intel Xeon).", "Our DFT code, r²SCAN single point, 64 runs: from 8 s (90 atoms, 2 k-points) to 22 s (90 atoms, 2×2×2 k-mesh) on 16 vCPUs, summing to 13 min.", "Our DFT code, r²SCAN single point, 18 runs: from 12 s (54 atoms, 2 k-points) to 22 s (54 atoms, 4 k-points) on 4 vCPUs (AMD EPYC), summing to 5.7 min.", "Our DFT code, r²SCAN DFPT permittivity and Born charges with their ground state (18 atoms, 4×4×4 k-mesh): 81 s on 16 vCPUs (AMD EPYC).", "phono3py and FourPhonon, phonon Boltzmann transport with three-phonon scattering and randomly sampled four-phonon processes, after a fit of force constants to given forces (18 atoms, 441 three-phonon q-points): 2.4 min on 16 vCPUs (AMD EPYC).", "Together these used 4.7 vCPU-hours."]}}